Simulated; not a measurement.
{"formula": "K5CoO2S", "space_group": "P4/mmm", "property": "refractive index and optical absorption", "method": {"name": "r²SCAN+rVV10 by independent particles, moved to HSE06's gap, without excitons, local fields, phonons or spin–orbit coupling", "program": "dft", "known_error": "We have no test on magnets, and in our tests on 54 other crystals with direct gaps over 1.2 eV, it missed the refractive index measured below the gap by 3% on average."}, "notes": ["The onsets share the error of HSE06's gap. In our tests on 44 magnetic insulators of 3d metals, HSE06 missed the measured gap, mostly an edge of absorption, by 0.7 eV on average, and was usually too wide.", "The remaining notes are on the crystal's structure and ground state.", "Without a U, the gap in r²SCAN+rVV10 of a compound with moments on an open d shell can be several times too narrow.", "r²SCAN+rVV10 can choose the wrong magnetic order, or give one to a crystal that really has none."], "caution": "Some of these results are doubtful; see the notes after them.", "structure": {"cell": {"a": 5.201, "c": 8.632}, "sites": [["K", "1a", 0, 0, 0], ["K", "4i", 0, 0.5, 0.2563], ["Co", "1b", 0, 0, 0.5], ["O", "2g", 0, 0, 0.299], ["S", "1c", 0.5, 0.5, 0]], "relaxed_in": "r²SCAN+rVV10", "starting_structure": "a calculated one, made by putting other elements into a structure from the Materials Project or the Crystallography Open Database and relaxing it with the learned potential PET-OMat"}, "values": {"refractive_index_at_long_wavelengths": 1.78, "electronic_permittivity": 3.16, "refractive_index_at_589_nm": 1.91, "refractive_index_at_589_nm_by_polarisation": {"across c": 1.97, "along c": 1.76}, "birefringence_at_long_wavelengths": 0.085, "birefringence_at_589_nm": 0.212, "abbe_number": null, "onset_of_direct_absorption_at_1_per_μm_eV": 2.36, "onset_above_band_gap_eV": 0.0, "onset_of_direct_absorption_at_10_per_μm_eV": 2.79, "direct_absorption_at_589_nm_per_μm": 0, "efficiency_of_an_ideal_solar_cell_0.5_μm_thick_by_direct_absorption_percent": 13.4}, "ground_state": {"method": "r²SCAN+rVV10", "program": "dft", "energy_above_hull_meV_per_atom": 1, "magnetic_order": "antiferromagnetic"}, "notes_on_the_results": {"notes": ["Every transition is moved up by 1.54 eV, which makes the least direct gap 2.36 eV, as in HSE06. That is also its band gap.", "The transition across r²SCAN+rVV10's least direct gap is weak: its Kane energy 2|p|²/m is 0.08 eV, as a mean over polarisations (0.12 across c and 0.00 along c). No transition at that point up to 3.0 eV higher has a mean Kane energy of 1 eV.", "Some polarisation reaches 1 per μm at 2.36 eV, but from 3.23 to 3.72 eV none does, and only at 3.86 eV do they all. By axis, it is first reached at 2.36 eV across c and 3.86 eV along c. In between, the strongest absorption falls back to 0.04 per μm, at 3.66 eV.", "Up to 9 eV, the mean ε₂, smoothed by 0.1 eV, has peaks of 1.2 at 2.7 eV, 2.4 at 4.3 eV, 4.2 at 6.6 eV and 3.4 at 7.3 eV.", "The mean index rises by 0.1295 from 656 to 486 nm, for an Abbe number of 7.0, which doesn't count, since the crystal absorbs at or near those wavelengths.", "Sunlight (AM1.5G) offers 8.1 mA/cm² above the band gap of 2.36 eV, of which a film 500 nm thick on a mirror, with no reflection at its front, absorbs 7.1. With only the radiative loss of a perfect absorber with that gap, a film's efficiency would be 13.4%. That is as uncertain as the absorption near the edge.", "The shift exceeds the gap that it corrects, so the strength of the absorption near the edge is uncertain. Where that absorption is strong, the index is uncertain too, even at long wavelengths. In a magnet one shift for all transitions is crude, and those within an ion's own shell, which colour many such crystals, are missing.", "A weaker band lies below the main absorption, and the onset at 1 per μm may be either's."]}, "run_times": {"this_property": ["HSE06 single point with band energies (18 atoms, 16 k-points, bands at 2 k-points, spin-polarised): 35 s on 16 vCPUs (AMD EPYC).", "r²SCAN+rVV10 single point with independent-particle optics (18 atoms, 75 k-points, 175 bands, k·p interpolation between the k-points, spin-polarised): 77 s on 16 vCPUs (Intel Xeon).", "r²SCAN+rVV10 single point with independent-particle optics (18 atoms, 75 k-points, 1 k-point for the optics, 38 empty bands, spin-polarised): 56 s on 16 vCPUs (Intel Xeon).", "Together these used 45 vCPU-minutes."]}}